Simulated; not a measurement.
{"formula": "YSiF7", "space_group": "P2_1", "property": "Seebeck coefficient against doping and temperature", "of": {"carriers": "electrons"}, "method": {"name": "Boltzmann equation at a constant relaxation time, on HSE06's bands with spin–orbit coupling, as our own script fitted them to its levels and r²SCAN's", "program": "The DFT code and BoltzTraP2 26.3.1", "known_error": "In our only tests with gaps over 1 eV in r²SCAN, on three oxides and TiCoSb, whose gaps reach 2.2 eV, it fell short of all 14 measured coefficients, typically by a third."}, "notes": ["BoltzTraP2 interpolated the bands from 77 k-points that symmetry leaves distinct, and misses further points near the edges by about 2 meV.", "Each mass is that of one parabolic band with as many electrons and the same conductivity or Seebeck coefficient.", "The values without an axis are for grains of all orientations side by side. In so low a symmetry the axes are the conductivity's principal ones, which are found anew at each doping and temperature.", "While one sign of carrier conducts, the coefficient depends on how the relaxation time changes with energy, and not on its length. The second set of values has scattering in proportion to the density of states, which in doped crystals missed measurements by more, nearly always falling short, and sometimes had the wrong sign.", "Doping only moves the Fermi level in the static crystal's bands, which is crude at 10²¹ per cm³. Phonon drag and polarons are left out, and whether the crystal can be so doped or so heated isn't calculated.", "The remaining notes are on the crystal's structure and ground state.", "The gap of a halide in r²SCAN is typically 25 to 35% too narrow, by our tests."], "caution": "Some of these results are doubtful; see the notes after them.", "structure": {"cell": {"a": 5.729, "b": 5.166, "c": 7.67, "beta": 101.69}, "sites": [["Y", "2a", 0.1661, 0, 0.1877], ["Si", "2a", 0.3053, 0.0175, 0.7191], ["F", "2a", 0.0842, 0.7999, 0.7123], ["F", "2a", 0.105, 0.263, 0.7017], ["F", "2a", 0.0969, 0.6333, 0.0365], ["F", "2a", 0.2646, 0.0054, 0.4958], ["F", "2a", 0.3514, 0.0349, 0.9439], ["F", "2a", 0.485, 0.281, 0.2628], ["F", "2a", 0.48, 0.7413, 0.2801]], "relaxed_in": "r²SCAN", "starting_structure": "a guess, made by putting other elements into another crystal's structure, and relaxing or resizing it with learned potentials"}, "values": {"net_doping_per_cm3": [1e+18, 1e+19, 1e+20, 1e+21], "seebeck_coefficient_microvolt_per_K": {"300 K": [-719, -521, -323, -132], "600 K": [-776, -577, -379, -180], "900 K": [-800, -602, -403, -203]}, "seebeck_coefficient_with_scattering_by_density_of_states_microvolt_per_K": {"300 K": [-685, -486, -289, -100], "600 K": [-746, -548, -349, -151], "900 K": [-790, -592, -393, -197]}, "seebeck_coefficient_by_axis_microvolt_per_K": {"best conducting": {"300 K": [-722, -524, -326, -134], "600 K": [-772, -573, -375, -174], "900 K": [-794, -595, -396, -195]}, "second": {"300 K": [-708, -510, -312, -121], "600 K": [-780, -582, -384, -190], "900 K": [-813, -614, -416, -218]}, "third": {"300 K": [-762, -564, -367, -171], "600 K": [-795, -597, -398, -194], "900 K": [-811, -613, -414, -211]}}, "conductivity_over_relaxation_time_1e18_per_ohm_m_s": {"300 K": [0.0046, 0.046, 0.46, 4.1], "600 K": [0.0032, 0.032, 0.32, 2.9], "900 K": [0.0022, 0.022, 0.22, 2.0]}, "conductivity_over_relaxation_time_by_axis_1e18_per_ohm_m_s": {"best conducting": {"300 K": [0.009, 0.09, 0.89, 8.2], "600 K": [0.0063, 0.063, 0.62, 5.6], "900 K": [0.0043, 0.043, 0.42, 3.8]}, "second": {"300 K": [0.0043, 0.043, 0.42, 3.6], "600 K": [0.0029, 0.029, 0.29, 2.6], "900 K": [0.0021, 0.021, 0.21, 1.9]}, "third": {"300 K": [0.00055, 0.0055, 0.055, 0.62], "600 K": [0.0005, 0.005, 0.05, 0.49], "900 K": [0.00037, 0.0037, 0.037, 0.35]}}, "fermi_level_above_the_conduction_band_bottom_eV": {"300 K": [-0.16, -0.1, -0.04, 0.04], "600 K": [-0.38, -0.26, -0.14, 0.0], "900 K": [-0.61, -0.43, -0.25, -0.06]}, "conductivity_mass_in_electron_masses": {"300 K": [6.1, 6.1, 6.2, 6.8], "600 K": [8.7, 8.7, 8.8, 9.8], "900 K": [13, 13, 13, 14]}, "seebeck_mass_in_electron_masses": {"300 K": [5.7, 5.7, 5.7, 5.1], "600 K": [4.4, 4.4, 4.4, 4.0], "900 K": [3.6, 3.6, 3.6, 3.3]}, "highest_power_factor_over_relaxation_time_1e10_W_per_m_K2_s": {"300 K": 7.8, "600 K": 9.4, "900 K": 8.3}, "doping_at_that_power_factor_per_cm3": {"300 K": 6e+20, "600 K": 9e+20, "900 K": 1e+21}, "seebeck_coefficient_at_that_power_factor_microvolt_per_K": {"300 K": -172, "600 K": -193, "900 K": -203}, "gap_of_these_bands_eV": 10.17}, "ground_state": {"method": "r²SCAN", "program": "dft", "energy_above_hull_meV_per_atom": 10, "magnetic_order": "none"}, "notes_on_the_results": {"notes": ["The electrons are so heavy that they may hop rather than move in bands, which the calculation assumes.", "The bands are r²SCAN's, corrected by a fit to HSE06's own levels at 38 k-points. Near the edges the fit misses a point that is left out of it by about 3 meV, on average.", "The bands have a gap of 10.17 eV, against a gap of 8.57 eV in r²SCAN with spin–orbit coupling.", "Within 0.3 eV of their bottom, the conduction bands have minima at the zone-boundary point k = (0, 0, 0.5) (one valley) and at Γ (one valley, 0.03 eV higher). Here k is in the reciprocal axes of the conventional cell. Valleys with a barrier of under 15 meV between them count as one.", "The highest power factor is sought among the dopings of 10¹⁷ to 10²¹ per cm³ that give the coefficient the carriers' own sign, and leave the Fermi level within 0.5 eV of the gap. At 900 K it is still rising at one of those limits.", "The remaining notes are on the crystal's structure and ground state.", "The crystal lies 10 meV per atom above another structure of this formula, one built by analogy with a form of YPtF₇, in space group P2_1/c."]}, "run_times": {"this_property": ["r²SCAN+SOC single point with band energies, 4 runs (18 atoms, 48 k-points): from 21 s (bands at 25 k-points) to 37 s (bands at 32 k-points) on 16 vCPUs (Intel Xeon), summing to 1.9 min.", "Gaussian-process model of a hybrid's correction to the bands, 3 runs: 1 to 2 s each on 4 vCPUs (AMD EPYC), summing to 5 s.", "HSE06+SOC single point with band energies, 2 runs (18 atoms, 18 k-points, light settings): 86 s (bands at 18 k-points) and 3.0 min (bands at 12 k-points) on 16 vCPUs.", "BoltzTraP2, band interpolation and Boltzmann transport (18 atoms, 44 bands, 77 irreducible k-points): 15 s on 4 vCPUs (AMD EPYC).", "BoltzTraP2, band interpolation and search for valleys (18 atoms, 44 bands, 77 irreducible k-points): 3 s on 4 vCPUs (AMD EPYC).", "Together these used 1.7 vCPU-hours."]}}